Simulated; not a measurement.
{"formula": "Tl2Mn2CrS6", "space_group": "C2/m", "property": "relaxed structure and formation energy", "method": {"name": "r²SCAN", "program": "our DFT code", "known_error": "On magnetic metals in our tests, it missed measured formation enthalpies by 0.08 eV per atom and volumes by 2% on average. Its competing phases and elements may have used any of our builds. Put on one zero, their energies agreed within 0.13 meV per atom in nine of ten, but about one magnetic run in fifty ended in another state."}, "notes": ["A learned potential took the relaxation's first steps, and DFT finished it. No distortion of lower symmetry was looked for, except any that an order of spins or orbitals brings, so the crystal may be unstable against one.", "The values with spin–orbit coupling rest on a further run, with no atom moved and the spins started along c. All the others leave it out. In our tests on six compounds, our DFT code and VASP differed by 0.01 eV per atom on average in the coupling's effect on the formation energy.", "The hull is built from a list of measured and predicted phases of these elements, in the same method. Most of those were relaxed by a learned potential and then loosely by DFT, which in a few left the potential's cell as it was.", "In our tests the cohesive energies of 22 transition metals missed by 0.4 eV per atom on average, and a compound carries its elements' errors in proportion.", "Without spin–orbit coupling, which lowers free atoms of Tl, Pb, Bi and Po, the cohesive energy is too high.", "The states at the Fermi level are averaged over about 0.1 eV.", "A label such as S1 counts that element's sites, in the structure's order.", "Our list of phases has no other structure of this formula, so none was compared.", "Without a U, r²SCAN can turn an insulating sulfide or selenide with moments into a metal, as r²SCAN did GaV₄S₈ in our tests, though most such metals had no gap in HSE06 either.", "r²SCAN can give a metal moments that are too large, or that the real one lacks, and can choose the wrong order."], "structure": {"cell": {"a": 6.112, "b": 10.537, "c": 7.701, "beta": 104.97}, "sites": [["Tl", "4g", 0, 0.1651, 0], ["Mn", "4h", 0, 0.3322, 0.5], ["Cr", "2c", 0, 0, 0.5], ["S", "4i", 0.2794, 0, 0.3268], ["S", "8j", 0.2237, 0.1669, 0.6756]], "relaxed_in": "r²SCAN", "before_relaxation": {"source": "a calculated one from the Alexandria database", "space_group": "C2/m", "cell": {"a": 6.094, "b": 10.523, "c": 7.769, "beta": 105.01}, "sites": [["Tl", "4g", 0, 0.1662, 0], ["Mn", "4h", 0, 0.3322, 0.5], ["Cr", "2c", 0, 0, 0.5], ["S", "4i", 0.2791, 0, 0.3286], ["S", "8j", 0.2238, 0.1671, 0.6734]]}}, "values": {"formation_energy_eV_per_atom": -0.792, "energy_above_hull_meV_per_atom": 5, "cohesive_energy_eV_per_atom": 3.69, "band_gap_eV": 0.0, "states_at_fermi_level_per_eV_per_atom": 0.36, "unenhanced_sommerfeld_coefficient_mJ_per_K2_per_mol_of_atoms": 0.85, "density_g_per_cm3": 5.29, "volume_Å3_per_atom": 21.78, "magnetic_order": "ferromagnetic", "kind_of_order_is_decided_in_this_method": true, "net_moment_μB_per_formula_unit": 10.0, "formation_energy_with_spin_orbit_eV_per_atom": -0.767, "band_gap_with_spin_orbit_eV": 0.0, "states_at_fermi_level_with_spin_orbit_per_eV_per_atom": 0.35, "dimensions_of_bonding": 3, "is_polar": false, "nearest_neighbours_Å": {"Mn–S": 2.4, "Cr–S": 2.42, "Tl–S": 3.14}, "neighbours": {"Tl": "6 S (2 at 3.14 and 4 at 3.17 Å) and 3 Tl (1 at 3.48 and 2 at 3.54 Å)", "Mn": "6 S (2 at 2.40, 2 at 2.41 and 2 at 2.42 Å) [MnS₆ octahedron, angles 85 to 94°]", "Cr": "6 S at 2.42 Å [CrS₆ octahedron, angles 86 to 94°]", "S1": "2 Mn at 2.41 Å, 1 Cr at 2.42 Å and 2 Tl at 3.17 Å", "S2": "2 Mn at 2.40 and 2.42 Å, 1 Cr at 2.42 Å and 2 Tl at 3.14 and 3.17 Å"}, "shortest_distances_of_other_pairs_Å": {"Mn–Cr": 3.5, "Mn–Mn": 3.51}, "lowest_mixture_of_other_formulas": [{"formula": "Tl2MnCr2S6", "space_group": "C2/m", "share_of_atoms": 0.5, "formation_energy_eV_per_atom": -0.844, "structure_is_from": "Alexandria"}, {"formula": "TlMn4S8", "space_group": "R-3m", "share_of_atoms": 0.338, "formation_energy_eV_per_atom": -0.769, "structure_is_from": "Alexandria"}, {"formula": "Tl2S", "space_group": "P3", "share_of_atoms": 0.097, "formation_energy_eV_per_atom": -0.436, "structure_is_from": "the Materials Project"}, {"formula": "MnS", "space_group": "F-43m", "share_of_atoms": 0.065, "formation_energy_eV_per_atom": -1.12, "structure_is_from": "the Materials Project"}], "energy_above_that_mixture_meV_per_atom": 5}, "notes_on_the_results": {"notes": ["Through its 6 S, Tl shares edges with 3 Tl, 4 Mn and 2 Cr, and corners with 4 Mn and 2 Cr. Through its 6 S, Mn shares edges with 4 Tl, 3 Mn and 3 Cr, and corners with 4 Tl. Through its 6 S, Cr shares edges with 4 Tl and 6 Mn, and corners with 4 Tl.", "The formation energy is relative to hcp Tl, antiferromagnetic δ-Mn (lower in r²SCAN than its usual form), antiferromagnetic bcc Cr and orthorhombic S₈.", "The MnS in the mixture lies 45 meV per atom below its usual form, which is in space group Fm-3m (COD 9008675)."]}, "run_times": {"relaxation_and_ground_state": ["The learned potential PET-OMat, first guess at the structure, which DFT may not use (11 atoms): 9 s on 4 vCPUs (Intel Xeon).", "Our DFT code, r²SCAN single point (11 atoms, 45 k-points, spin-polarised): 16 s on 4 vCPUs (Intel Xeon).", "Our DFT code, r²SCAN single point, 19 runs (spin-polarised, light settings): from 6 s (11 atoms, 192 k-points) to 22 s (22 atoms, 120 k-points) on 16 vCPUs, summing to 3.5 min.", "Our DFT code, r²SCAN relaxation, 8 runs (spin-polarised): from 13 s (11 atoms, 360 k-points, 3 steps) to 82 s (44 atoms, 108 k-points, 2 steps) on 16 vCPUs, summing to 6.0 min.", "Our DFT code, r²SCAN single point with band energies, 3 runs (11 atoms, 432 k-points, spin-polarised): from 18 s (bands at 275 k-points) to 33 s (bands at 10 k-points) on 16 vCPUs, summing to 82 s.", "Our DFT code, r²SCAN single point with density of states (11 atoms, 100 k-points, 800-point k-mesh for the density of states, spin-polarised): 17 s on 16 vCPUs (Intel Xeon).", "Our DFT code, r²SCAN+SOC single point with density of states (11 atoms, 100 k-points, 800-point k-mesh for the density of states): 91 s on 16 vCPUs (Intel Xeon).", "Together these used 3.4 vCPU-hours."]}}